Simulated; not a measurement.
{"formula": "Li2Sn5", "space_group": "P4/mbm", "property": "surface energy and work function", "of": {"face": "(2 1 0)", "termination": "half a plane of Sn, with Sn at 0.31 Å and 2 Sn at 0.73 Å beneath it as cut"}, "method": {"name": "r²SCAN on a slab", "program": "dft"}, "notes": ["The cut leaves half of one plane on each side, and a face that ends in a whole plane can have very different values.", "The cut breaks 19.6 Li–Sn (2.98 to 3.19 Å) and 14.0 Sn–Sn (3.11 to 3.29 Å) bonds per nm², for the two new faces together.", "The slab is bare and stoichiometric. A learned potential (PET-OMat) chose its cut and starting positions, from which r²SCAN relaxed it.", "The values leave out spin–orbit coupling.", "The remaining notes are on the crystal's structure and ground state.", "r²SCAN puts grey tin, the reference for Sn, about 0.1 eV per atom too far below white tin, the metal (against the real difference in Mehl et al., arXiv:2010.07168). So a metal's formation energy can be about 0.1 eV too high for each Sn atom, as our fit to measured intermetallics also finds, with a wide scatter. That changes its energy above the hull only where elemental Sn is a competing phase."], "caution": "Some of these results are doubtful; see the notes after them.", "structure": {"cell": {"a": 10.269, "c": 3.115}, "sites": [["Li", "4g", 0.1749, 0.6749, 0], ["Sn", "2c", 0, 0.5, 0.5], ["Sn", "8j", 0.0687, 0.205, 0.5]], "relaxed_in": "r²SCAN", "starting_structure": "a measured one from the Crystallography Open Database", "slab": {"atoms": 84, "thickness_A": 13.8, "surface_cell": {"a": 3.12, "b": 45.92, "gamma": 90.0}}}, "values": {"surface_energy_J_per_m2": null, "work_function_eV": null}, "ground_state": {"method": "r²SCAN", "program": "dft", "energy_above_hull_meV_per_atom": 37, "magnetic_order": "none"}, "notes_on_the_results": {"notes": ["More than 3.5 Å below the face, neighbouring atoms move 0.5 Å against each other as the slab relaxes, so it may no longer be a piece of this crystal. So its figures are unreliable, and none is given as a value."], "on_the_method": {"known_error": "None applies, since it gives no value."}}, "run_times": {"this_property": ["The learned potential PET-OMat, first guess at the structure, which DFT may not use (14 atoms): 8 s on 4 vCPUs (AMD EPYC).", "The learned potential PET-OMat, screening and relaxations of candidate slabs, 3 runs (at most 112 atoms): from 69 s (1 face) to 6.4 min (9 faces) on 16 vCPUs (AMD EPYC), summing to 10 min.", "r²SCAN relaxation in a fixed cell, 5 runs (cell with vacuum): from 28 s (28 atoms, 36 k-points, 4 steps) to 4.3 min (42 atoms, 24 k-points, 4 steps) on 16 vCPUs (Intel Xeon), summing to 13 min.", "r²SCAN single point, 10 runs: from 19 s (28 atoms, 72 k-points, cell with vacuum) to 5.9 min (84 atoms, 36 k-points, cell with vacuum) on 16 vCPUs, summing to 18 min.", "Together these used 11 vCPU-hours.", "These runs were for 5 cuts of its faces together."]}}